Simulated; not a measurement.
{"series": "La on Sb's site in different crystals", "what_changes": "the host, in order of its band gap", "about": "These values are gathered from the members' own records, and the series may have further members that aren't given here. A pair of members is compared in the methods that have both. The methods disagree on it if two put it in opposite orders, each by more than any stated margin, and it's otherwise too close to tell if one is within that margin. Signs are counted likewise. A percentage is null where the mean size is within the margin. Agreement between methods doesn't show that they're right.", "quantities": [{"quantity": "formation energy from the elements at 0 K, with the Fermi level in mid-gap, in eV", "methods_and_checks": ["The guest comes from its element at 0 K, and any atom that it replaces returns to its own, so no compound limits their chemical potentials. The Fermi level is in the middle of HSE06's gap, and each method has its own lowest charge there. The elements have r²SCAN's structures and magnetic orders in each method, but for weak moments and moves worth under 0.05 eV, and any change that r²SCAN found in a larger supercell is added in each. Unless it's noted otherwise, the r²SCAN and rev-vdW-DF2 values are VASP's, shifted by our DFT code's difference from it on single points in r²SCAN. The HSE06 value comes from the same code and supercells as its levels, with no dispersion forces. The rev-vdW-DF2 value comes from single points in VASP on r²SCAN's structures and spins, at each charge within 0.5 eV of the lowest in r²SCAN. HSE06's and rev-vdW-DF2's formation energies haven't been checked against measurements."], "members": [{"member": "Sb2Te3 (R-3m)", "note": "HSE06's value rests on elemental La, and a hybrid is poorly suited to a metal with partly filled d bands.", "r²SCAN+rVV10": -3.64, "HSE06": -3.73, "rev-vdW-DF2": -3.06}, {"member": "BiSbTe3 (P2/m)", "note": "HSE06's value rests on elemental La, and a hybrid is poorly suited to a metal with partly filled d bands.", "r²SCAN+rVV10": -3.75, "HSE06": -3.82, "rev-vdW-DF2": -3.13}, {"member": "Sb2S3 (Pnma)", "r²SCAN+rVV10": -5.33, "rev-vdW-DF2": -4.76}], "agreement": {"margin": 0.1, "all methods": {"on_each_member's_sign": {"agree": 3, "disagree": 0}, "on_each_pair's_order": {"agree": 2, "disagree": 0, "too_close_to_tell": 1}}, "rev-vdW-DF2 against r²SCAN+rVV10": {"on_each_member's_sign": {"agree": 3, "disagree": 0}, "on_each_pair's_order": {"agree": 2, "disagree": 0, "too_close_to_tell": 1}, "mean_difference": 0.59, "mean_absolute_difference_as_percent_of_the_mean_size": 13.9, "mean_absolute_difference_in_changes_between_members_as_percent_of_their_mean_size": 3.0}, "HSE06 against r²SCAN+rVV10": {"on_each_member's_sign": {"agree": 2, "disagree": 0}, "on_each_pair's_order": {"agree": 0, "disagree": 0, "too_close_to_tell": 1}, "mean_difference": -0.08, "mean_absolute_difference_as_percent_of_the_mean_size": 2.2, "mean_absolute_difference_in_changes_between_members_as_percent_of_their_mean_size": 18.2}}}]}